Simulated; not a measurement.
{"formula": "VGe", "space_group": "Cmcm", "property": "orbital make-up of the electronic states", "method": {"name": "r²SCAN, with Löwdin's projections of the states", "program": "our DFT code", "known_error": "In our tests on 61 crystals, our DFT code and VASP agreed within 0.05 eV on a centre and 1 point on a share nine times in ten, but another choice of orbitals often changes a share by 10 to 60% of itself, and typically moves a centre by 0.1 eV, or by 0.3 for an early metal's d and 0.7 for a metal's p."}, "notes": ["Our DFT code projects the states on free atoms' orbitals, made orthogonal by Löwdin's method, and our own script averages over energy, so counts and shares are approximate.", "A shell's centre is the mean energy of the middle 80% of its filled states, over all its element's atoms, and its marks are the means around their 10% and 90% points. Its count includes its share of the bonds, so a formally empty shell has one too.", "Energies are from the Fermi level, and states are counted down to −17 eV. A shell may have gaps between its marks, so its centre is a mean and needn't be a level. Weight in a distant band can pull a mark far out, and the centre too.", "Densities of states are of both spins, and are converged to about 5%, except beside narrow peaks and in dips. Those at the Fermi level are averaged over about 0.1 eV, so beside a steep edge they take in its tail.", "The rest of the states lies in shells that aren't named, such as most elements' outer s, or in no orbital, as between the atoms. Most metals' empty p shells aren't projected on, so their neighbours' counts and shares take in part of that weight.", "The remaining notes are on the crystal's structure and ground state.", "r²SCAN can give a metal moments that are too large, or that the real one lacks, and can choose the wrong order."], "caution": "The crystal's structure or ground state is in some doubt; see the notes after the results.", "structure": {"cell": {"a": 3.28, "b": 9.026, "c": 11.976}, "sites": [["V", "4c", 0, 0.1042, 0.25], ["V", "8f", 0, 0.4346, 0.114], ["Ge", "4c", 0, 0.8163, 0.25], ["Ge", "8f", 0, 0.1448, 0.0442]], "relaxed_in": "r²SCAN", "starting_structure": "a calculated one from the Alexandria database"}, "values": {"filled_shells": {"V 3d": {"electrons_per_atom": 4.0, "centre_eV": -1.39, "lower_mark_eV": -4.3, "upper_mark_eV": -0.3}, "Ge 4s": {"electrons_per_atom": 1.4, "centre_eV": -8.51, "lower_mark_eV": -11.1, "upper_mark_eV": -3.7}, "Ge 4p": {"electrons_per_atom": 2.9, "centre_eV": -3.08, "lower_mark_eV": -7.3, "upper_mark_eV": -0.9}}, "states_at_the_fermi_level_per_eV_per_atom": 0.42, "mean_states_per_eV_per_atom_in_ranges_from_the_fermi_level": {"−1.5 to 0 eV": 1.09, "−0.3 to 0 eV": 0.7, "0 to 0.3 eV": 0.35, "0 to 1.5 eV": 0.53}, "shares_at_the_fermi_level_percent": {"V 3d": 80, "Ge 4p": 17, "Ge 4s": 2, "the rest": 2}, "states_at_the_fermi_level_per_eV_per_atom_of_its_element": {"V 3d": 0.66, "Ge 4s": 0.013, "Ge 4p": 0.14}}, "ground_state": {"method": "r²SCAN", "program": "our DFT code", "energy_above_hull_meV_per_atom": 95, "magnetic_order": "antiferromagnetic"}, "notes_on_the_results": {"notes": ["Within 1.5 eV of the Fermi level the density of states, per eV and atom and averaged over about 0.1 eV, is highest (1.38) at −0.75 eV. It stays above half of that from −1.98 to −0.12 eV, which reaches beyond those 1.5 eV. Within 1.5 eV of the Fermi level it is lowest (0.23) at +0.40 eV.", "The remaining notes are on the crystal's structure and ground state.", "Another structure of this formula, one built by analogy with a form of MnGe, in space group P2_13, lies 20 meV per atom below the crystal."]}, "run_times": {"this_property": ["Our DFT code, r²SCAN single point with density of states (24 atoms, 132 k-points, 960-point k-mesh for the density of states, spin-polarised): 2.7 min on 16 vCPUs (AMD EPYC)."]}}